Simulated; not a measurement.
{"material": "amorphous Sb₉Ge₆S₇₉Se₆", "family": "infrared chalcogenide glasses", "design": {"base": "S", "second": "Sb", "second_percent": 9, "third": "Se", "third_percent": 6, "fourth": "Ge", "fourth_percent": 6}, "nominal_atomic_percent": {"Ge": 6.0, "S": 79.0, "Sb": 9.0, "Se": 6.0}, "method": "A learned potential (a NEP) cooled 6 melts of about 100 atoms (starting temperature 1200 K) at 0.7 K/ps, under 0.3 GPa, and another, PET-MAD, annealed them. r²SCAN+rVV10 then relaxed each glass's atoms and volume at 0 K. The melts were cooled under a load, which was chosen to bring six trial glasses near their measured densities. So fast a quench leaves more disorder than a real glass has, and the composition may really crystallise or unmix. The cells were relaxed in r²SCAN+rVV10 at one k-point, without spin, first by VASP and then more tightly by our DFT code, which moved a cell's atoms by up to 2.79 Å. The density, the neighbours, the spectrum and HSE06's levels are our DFT code's, of the cells as it left them. The moduli, the formation energy and any dielectric constant are VASP's, of the cells as VASP had left them. A cell counts as relaxed if no force is over 0.15 eV/Å. A learned potential proposes how the ions follow a strain or a field, and directions in which it slides are pinned. That can leave one cell's modulus a fifth too high. The moduli are Voigt's averages, an upper bound. Neighbours are counted within 0.4 Å of the sum of their covalent radii but not across four-membered rings, and their means are over the atoms. The mean bond length averages each kind of bond's median. The formation energy is from the elements' crystals and molecules, whose runs had their own cutoff and k-meshes, with no correction. The electrons' responses are plain r²SCAN's. The spectrum is our DFT code's, of independent electrons on a 2×2×2 mesh, with the empty bands raised by HSE06's shift. Tauc's line is fitted where α is 100,000 to 400,000 per cm. The index is at 1550 nm, from that spectrum alone. The index leaves out the defects' absorption, below the Tauc gap or under 0.25 eV in r²SCAN. From that cut up to the foot of the range of Tauc's fit, or to 0.2 eV above the cut if that is higher, ε₂ is capped by a curve of Tauc's form, (1 − cut/E)², which is scaled to meet the spectrum there, so that ε₂ falls to zero with no step. That shape is a choice. The index's standard error holds the cut and the cap still. A nearly gapless cell's index can be a fifth from the others'. The gap between a cell's HSE06 levels is left out where its gap at Γ in r²SCAN+rVV10 is under 0.25 eV, as such a cell may have a lower state with spin.", "check_against_measurements": {"summary": "Against measurements on chalcogenide films and glasses, this method's mean error, and its root-mean-square error in a change, were: density 3% low and 4% (32 cases, and 1 with no value); Young's modulus 14% low and 20% (32 cases); index 7% high and 11% (18 cases); dielectric constant κ 4% high and 24% (8 cases, and 2 with no value); Tauc gap 22% low and 29% (27 cases). Over amorphous materials of all sorts, they were 1% high and 2% for 50 bond lengths, and 1% high and 13% for 53 coordination numbers. Between like materials the Tauc gap did no better than predicting no change. There were too few cases to judge dielectric constant κ. No formation energy or thermal conductivity was compared. The check didn't have the cap on the spectrum, or our DFT code's relaxation, spectra and levels, so the errors with those are untested.", "properties": {"density": {"bar": "met", "least_change_taken_as_resolved": "10%"}, "Young's modulus": {"bar": "missed, with an error in a change of 20%, against a bar of 13% and 44% for predicting no change", "least_change_taken_as_resolved": "22%"}, "refractive index": {"bar": "missed, with an error in a change of 11%, against a bar of 3.5% and 22% for predicting no change", "least_change_taken_as_resolved": "13%"}, "mean bond length": {"bar": "missed, with an error in a change of 2.7% among films, against a bar of 2% and 22% for predicting no change", "least_change_taken_as_resolved": "4%"}, "mean coordination number": {"bar": "missed, with an error in a change of 13% (15% among films), against a bar of 10% and 69% for predicting no change", "least_change_taken_as_resolved": "17%"}}, "failed": {"Tauc gap, between like materials": "an error in a change of 29%, against a bar of 9% and 24% for predicting no change"}}, "density_g_per_cm3": {"mean": 2.707, "standard_error": 0.028, "cells": 5}, "youngs_modulus_gpa": null, "refractive_index": {"mean": 2.242, "standard_error": 0.019, "cells": 5}, "tauc_gap_ev": {"mean": 2.112, "standard_error": 0.049, "cells": 5}, "mean_coordination": {"mean": 2.227, "standard_error": 0.013, "cells": 5}, "mean_bond_length_angstrom": {"mean": 2.226, "standard_error": 0.005, "cells": 5}, "formation_energy_ev_per_atom": {"mean": -0.023, "standard_error": 0.003, "cells": 5}, "reuss_lower_bound_on_youngs_modulus_gpa": null, "neighbours": {"Ge": {"S": {"number": 3.8, "median_distance_angstrom": 2.237}, "Se": {"number": 0.2, "median_distance_angstrom": 2.362}}, "S": {"Ge": {"number": 0.288, "median_distance_angstrom": 2.237}, "S": {"number": 1.268, "median_distance_angstrom": 2.059}, "Sb": {"number": 0.338, "median_distance_angstrom": 2.489}, "Se": {"number": 0.101, "median_distance_angstrom": 2.217}}, "Sb": {"S": {"number": 2.913, "median_distance_angstrom": 2.489}, "Se": {"number": 0.283, "median_distance_angstrom": 2.621}}, "Se": {"Ge": {"number": 0.2, "median_distance_angstrom": 2.362}, "S": {"number": 1.333, "median_distance_angstrom": 2.217}, "Sb": {"number": 0.433, "median_distance_angstrom": 2.621}, "Se": {"number": 0.067, "median_distance_angstrom": 2.427}}}, "spectrum": {"note": "Near and below the gap it includes the defect states that so fast a quench leaves. There one cell's transition can dominate, and so coarse a mesh can exaggerate it.", "photon_energy_ev": [1.1, 1.6, 2.1, 2.6, 3.1, 3.6, 4.1, 4.6, 5.1], "epsilon_2": [1.555, 0.782, 0.376, 0.919, 2.521, 4.175, 5.363, 5.839, 6.01]}, "each_cells_hse06_gap_between_levels_at_gamma_ev": [null, 0.809, 0.975, 0.527, 1.926], "hse06_shift_of_the_spectrum_ev": 0.596, "each_cells_refractive_index": [2.248, 2.303, 2.213, 2.248, 2.196], "notes_on_the_results": {"why_null": "Values of youngs_modulus_gpa and reuss_lower_bound_on_youngs_modulus_gpa that aren't known to be sound are left out.", "remarks": ["Cell 1 gave no response to a field. As VASP had left it, its gap in r²SCAN is under 0.25 eV, which is too narrow for a finite field.", "Cell 2 gave no ions' response. The learned potential, which proposes the ions' moves, kept sliding into other minima.", "Cell 3 gave no relaxation. The relaxation stalled.", "HSE06's highest filled and lowest empty levels at Γ may be a defect's.", "HSE06's shift is how much further apart it puts the six levels on each side of the gap, on average, than r²SCAN does.", "Tauc's line is fitted to the cells' mean r²SCAN spectrum of independent electrons, raised by HSE06's shift, where α is 100,000 to 400,000 cm⁻¹.", "The cells that have a spectrum have a mean density of 2.707 g/cm³.", "The index depends on the place and the shape of its cut. With a linear ramp from 0.2 eV below the cut to 0.2 eV above it, in place of the cap, it would be 2.252."]}, "run_times": ["melt and quench on a learned NEP in LAMMPS, and an anneal on PET-MAD-S 1.6, 6 runs (97 to 103 atoms): 975 to 1,247 s each on 4 vCPUs (AMD EPYC).", "r²SCAN+rVV10 relaxation in our DFT code, 5 runs (97 to 103 atoms): 114 to 394 s each on 8 vCPUs (AMD EPYC).", "r²SCAN optical spectrum and HSE06 levels in our DFT code, 5 runs (97 to 103 atoms): 69 to 159 s each on 16 vCPUs (AMD EPYC, Intel Xeon)."]}